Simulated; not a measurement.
{"formula": "ZnGeP2", "space_group": "I-42d", "property": "point defect", "of": {"defect": "Zn on Ge's site"}, "method": {"name": "HSE06 supercell at one k-point, with the atoms held where r²SCAN left them after a search in PBEsol, and corrected for its size", "program": "VASP 6.6.1, with our DFT code for the band gap and the permittivities, and pydefect 0.10.1 for the correction", "known_error": "This sort of defect wasn't checked systematically, but donors' levels deeper than 0.1 eV were 0.3 eV from measured ones on average, and anion vacancies' 0.5 eV."}, "notes": ["Charges from +2 to −2 were calculated, in a supercell of 48 atoms whose images lie 10.1 Å apart. There, at one mean-value k-point, away from Γ, VASP relaxed twelve defect structures with PBEsol, and then, with r²SCAN, the best at each charge that the defect held. A relaxation stops, often at its first step in the second functional, once it is predicted to gain under 4 meV more in the first or 8 meV in the second, and that gain is counted. One that runs out of steps may have up to 50 meV left. The size correction (after Kumagai and Oba) uses a static permittivity of 12.1 to 12.4 by axis.", "Only the nearest neighbours are listed, so longer bonds may be left out.", "The remaining notes are on the crystal's structure and ground state.", "The gap in r²SCAN is typically 20 to 30% too narrow, by our tests."], "caution": "Some of these results are doubtful; see the notes after them.", "values": {"host_band_gap_eV": 1.89, "stable_charges": [0, -1, -2], "transition_levels": [{"charges": "0/-1", "above_valence_band_eV": null, "below_conduction_band_eV": null}, {"charges": "-1/-2", "above_valence_band_eV": null, "below_conduction_band_eV": null}]}, "structure": {"cell": {"a": 5.447, "c": 10.73}, "sites": [["Zn", "4a", 0, 0, 0], ["Ge", "4b", 0, 0, 0.5], ["P", "8d", 0.2542, 0.25, 0.125]], "relaxed_in": "r²SCAN", "starting_structure": "a measured one from the Crystallography Open Database"}, "ground_state": {"method": "r²SCAN", "program": "our DFT code", "energy_above_hull_meV_per_atom": 0, "magnetic_order": "none"}, "notes_on_the_results": {"notes": ["VASP then ran HSE06 on four of the defect's structures and on the perfect cell, with the atoms held. Those are the states that were stable in r²SCAN or might become so, and the hybrid hasn't tested any other charge. The valence-band top is the perfect cell's highest level, moved by r²SCAN's step from its k-point to the true top, and the gap of 1.9 eV is HSE06's by our DFT code.", "A carrier is widely spread in the hybrid. In so small a cell its exchange with itself and the size correction then make its level too deep, so that isn't settled. In our tests such acceptors came out 0.15 to 0.35 eV deeper than measured.", "As the Fermi level rises through the gap, the defect's charge goes from 0 to −1, then −2. (0/−1) isn't settled, and came out 0.26 eV above the valence-band top and 1.63 eV below the conduction-band bottom. (−1/−2) isn't settled, and came out 0.62 eV above the valence-band top and 1.27 eV below the conduction-band bottom. No positive state was found to be stable in the gap (though the crossing (+1/0) lies only 0.14 eV inside the valence band).", "Counting from the valence-band top, the study from r²SCAN's energies, in the same gap, has (0/−1) at 0.13 eV; (−1/−2) at 0.46 eV.", "At a charge of −2, it has 4 P at 2.33 Å, where Ge had 4 P at 2.33 Å. At a charge of −1, with one unpaired electron and 30% of the atoms' spin on two P, it has 4 P at 2.32 to 2.36 Å, where Ge had 4 P at 2.33 Å. At a charge of 0, it has 4 P at 2.30 to 2.38 Å, where Ge had 4 P at 2.33 Å.", "At a charge of 0 and −1 a carrier has a wide orbital, which in so small a cell gains up to 0.14 eV too much by exchange with itself, so it may be bound that much less.", "The remaining notes are on the crystal's structure and ground state.", "Learned potentials relaxed some other structures of this formula and put them higher, and DFT didn't calculate them, so one may still be lower."]}, "run_times": {"this_property": ["Our DFT code, r²SCAN single point (8 atoms, 75 k-points): 3 s on 4 vCPUs (AMD EPYC).", "Our DFT code, HSE06 single point with band energies (8 atoms, 5×5×5 k-mesh, bands at 3 k-points): 34 s on 16 vCPUs (AMD EPYC).", "Our DFT code, r²SCAN single point with band energies (8 atoms, 147 k-points, bands at 4 k-points): 4 s on 4 vCPUs (AMD EPYC).", "Our DFT code, r²SCAN DFPT Γ-point phonons, permittivity and Born charges with their ground state (8 atoms, 5×5×5 k-mesh, 6×6×6 k-mesh for the field's response in a reduced basis): 2.2 min on 16 vCPUs (Intel Xeon).", "pydefect, finite-size charge corrections, 15 runs: 2 to 3 s each on 4 vCPUs (Intel Xeon), summing to 31 s.", "Its runs, timed or not, include those on the perfect crystal, and the semilocal search for the defect's structures."]}}